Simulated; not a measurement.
{"formula": "Cs2Pb2Si2O7", "space_group": "P-3m1", "property": "refractive index and optical absorption", "method": {"name": "r²SCAN by independent particles, moved to HSE06's gap, without excitons, local fields, phonons or spin–orbit coupling", "program": "dft", "known_error": "In our tests on 54 crystals with direct gaps over 1.2 eV, it missed the refractive index measured below the gap by 3% on average, while Abbe numbers were about a quarter too high, and absorption near the edge was often only half the measured."}, "notes": ["If p, d or f levels of Pb form a band edge, spin–orbit coupling mixes them, which can shrink the spread between polarisations.", "The remaining notes are on the crystal's structure and ground state.", "The gap in r²SCAN is typically 20 to 30% too narrow, by our tests."], "caution": "Some of these results are doubtful; see the notes after them.", "structure": {"cell": {"a": 5.788, "c": 8.406}, "sites": [["Cs", "2d", "1/3", "2/3", 0.4044], ["Pb", "2d", "1/3", "2/3", 0.8942], ["Si", "2c", 0, 0, 0.1967], ["O", "1a", 0, 0, 0], ["O", "6i", 0.1542, 0.8458, 0.7419]], "relaxed_in": "r²SCAN", "starting_structure": "a calculated one, made by putting other elements into a structure from the Materials Project or the Crystallography Open Database and relaxing it with the learned potential PET-OMat"}, "values": {"refractive_index_at_long_wavelengths": 1.85, "electronic_permittivity": 3.42, "refractive_index_at_589_nm": 1.9, "refractive_index_at_589_nm_by_polarisation": {"across c": 1.92, "along c": 1.85}, "birefringence_at_long_wavelengths": 0.055, "birefringence_at_589_nm": 0.068, "abbe_number": 26, "onset_of_direct_absorption_at_1_per_μm_eV": 4.5, "onset_above_band_gap_eV": 0.05, "onset_of_direct_absorption_at_10_per_μm_eV": 4.61, "direct_absorption_at_589_nm_per_μm": 0, "efficiency_of_an_ideal_solar_cell_0.5_μm_thick_by_direct_absorption_percent": 0.0}, "ground_state": {"method": "r²SCAN", "program": "dft", "energy_above_hull_meV_per_atom": 0, "magnetic_order": "none"}, "notes_on_the_results": {"notes": ["Every transition is moved up by 0.68 eV, which makes the least direct gap 4.50 eV, as in HSE06. The band gap in HSE06 is 4.45 eV, and without phonons nothing is absorbed between the two.", "The transition across r²SCAN's least direct gap, at K, is allowed: its Kane energy 2|p|²/m is 2.57 eV, as a mean over polarisations (3.8 across c and 0.00 along c). That is summed over the 2 transitions within about 0.03 eV of the lowest.", "Some polarisation reaches 1 per μm at 4.50 eV, and at 5.02 eV all of them do, a spread of 0.52 eV. By axis, it is first reached at 4.50 eV across c and 5.02 eV along c.", "Up to 12 eV, the mean ε₂, smoothed by 0.1 eV, has 5 peaks, of which the lowest in energy and the most prominent are 3.9 at 5.4 eV, 3.9 at 6.6 eV, 3.5 at 7.8 eV and 2.9 at 9.2 eV.", "Spin–orbit coupling, which is left out, narrows the least direct gap by 0.08 eV, and may move the onsets by as much.", "The onsets share the error of HSE06's gap. In our tests on crystals other than halides to which it gave 4 to 6 eV, HSE06 missed 14 measured band gaps by 0.4 eV on average, nearly always too narrow, and 28 edges of absorption by as much, either way."]}, "run_times": {"this_property": ["HSE06 single point with band energies (13 atoms, 36 k-points, bands at 5 k-points): 15 s on 16 vCPUs (Intel Xeon).", "r²SCAN single point with independent-particle optics (13 atoms, 100 k-points, 97 bands, k·p interpolation between the k-points): 27 s on 4 vCPUs (Intel Xeon).", "r²SCAN single point with independent-particle optics (13 atoms, 100 k-points, 1 k-point for the optics, 26 empty bands): 9 s on 4 vCPUs (AMD EPYC).", "Together these used 6.4 vCPU-minutes."]}}